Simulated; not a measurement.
{"formula": "MgTiNi2Sb2", "space_group": "I-42d", "property": "electronic permittivity and Born charges", "method": {"name": "HSE06 perturbation theory, with the ions held, on the structure from r²SCAN", "program": "dft", "known_error": "In our tests of HSE06 on 19 crystals without moments, the electronic permittivity was typically 2% from the measured one, and at worst 35% too low."}, "notes": ["The structure's stability wasn't tested in HSE06.", "The values leave out spin–orbit coupling."], "caution": "Some of these results are doubtful; see the notes after them.", "values": {"electronic_permittivity": null, "refractive_index": null, "principal_refractive_indices": null, "birefringence": null, "reflectance_below_the_gap": null, "electronic_polarisability_Å3_per_formula_unit": null, "electronic_permittivity_tensor": null, "born_charges_e": null}, "structure": {"cell": {"a": 5.952, "c": 11.931}, "sites": [["Mg", "4a", 0, 0, 0], ["Ti", "4b", 0, 0, 0.5], ["Ni", "8d", 0.2689, 0.25, 0.125], ["Sb", "8c", 0, 0, 0.2468]], "relaxed_in": "r²SCAN", "starting_structure": "a calculated one from the Open Quantum Materials Database"}, "ground_state": {"method": "r²SCAN", "program": "dft", "energy_above_hull_meV_per_atom": 0, "magnetic_order": "none"}, "notes_on_the_results": {"notes": ["The numbers that follow are only as calculated, and are too unsure to count as results. The response to a field didn't converge with the k-points of our usual mesh, and no finer one was run.", "Electronic permittivity ε∞, with the ions held: 17.82 in the plane of a and b and 17.68 along c, with a mean of 17.77. Well below the gap and above the vibrations, the mean gives a refractive index of 4.215, and the birefringence is 0.016, with the lower index for a field along c.", "Born charges in e, as means over directions: Mg +2.25, Ti +2.26, Ni −3.08 (principal values −3.58, −3.14 and −2.52), Sb +0.83 (principal values +0.67, +0.80 and +1.02).", "Where the gap without exact exchange is narrow or closed, as it is here, HSE06's electronic permittivity can be far off.", "The remaining notes are on the crystal's structure and ground state.", "Without spin–orbit coupling, a narrow gap in r²SCAN of a compound of Sb, Te, Hg or Tl can be too wide as well as too narrow."]}, "run_times": {"this_property": ["HSE06 single point (12 atoms, 36 k-points): 31 s on 16 vCPUs (AMD EPYC).", "HSE06 DFPT permittivity and Born charges with their ground state (12 atoms, 36 k-points): 28 min on 16 vCPUs (AMD EPYC).", "Together these used 7.6 vCPU-hours."]}}